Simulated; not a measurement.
{"formula": "NaCuUSe3", "space_group": "Cmcm", "property": "magnetic ordering temperature, exchange couplings and magnons", "method": {"name": "r²SCAN fit to collinear orders' energies, with a classical Monte Carlo", "program": "The DFT code and UppASD 6.0.2", "known_error": "Our tests had too few crystals with such spins to give its error."}, "notes": ["These values belong to the calculated collinear order, which may well not be the real one, and another order would have others.", "The couplings are from the energies of collinear orders, with the relaxed crystal held. 12 runs were made, in cells of up to 24 atoms. The k-meshes have 32 to 80 points.", "The Curie–Weiss temperature is much rougher than an ordering temperature, and can have the wrong sign where couplings compete.", "With the same couplings, quantum spins S would have mean-field and Curie–Weiss temperatures (S + 1)/S times as large as these classical ones.", "The remaining notes are on the crystal's structure and ground state.", "A partly filled 5f shell has several states in r²SCAN, and a calculation can end in one that is up to 0.1 eV per atom above the lowest, with another gap and another ranking of the magnetic orders.", "The ground state's moments on uranium are the spins alone, without the orbital moments that spin–orbit coupling brings. The real moments on uranium, and their order, may be quite different, or they may vanish.", "r²SCAN puts the filled 5f levels of uranium too high and the empty ones too low, so the real gap may be much wider than r²SCAN's.", "With spin–orbit coupling a gap in r²SCAN is usually too narrow, so it needn't be nearer the real one than the gap without.", "r²SCAN can choose the wrong magnetic order, or give one to a crystal that really has none."], "caution": "Some of these results are doubtful; see the notes after them.", "values": {"curie_temperature_K": null}, "structure": {"cell": {"a": 4.054, "b": 13.469, "c": 10.74}, "sites": [["Na", "4c", 0, 0.2456, 0.25], ["Cu", "4c", 0, 0.5276, 0.25], ["U", "4a", 0, 0, 0], ["Se", "4c", 0, 0.9217, 0.25], ["Se", "8f", 0, 0.3632, 0.5723]], "relaxed_in": "r²SCAN", "starting_structure": "a calculated one from the Alexandria database"}, "ground_state": {"method": "r²SCAN", "program": "dft", "energy_above_hull_meV_per_atom": 0, "magnetic_order": "ferromagnetic", "kind_of_order_is_decided_in_this_method": false}, "notes_on_the_results": {"notes": ["The fit is too poor for any of the figures below to be given as a value. Such a misfit comes from couplings of more than two spins, from orbitals that are filled differently in different orders, or from longer couplings than could be fitted.", "They are fitted to E = −Σ J e·e over pairs of unit vectors, so a positive J favours parallel spins. There are 4 couplings, out to 7.0 Å, which take in those of longer bonds. Of the couplings, 1 is too small to tell from none, and taken as none. The model lacks a coupling between spins two steps apart along a row of neighbours, at 8.1 Å, which no order in a merely doubled cell can show. The fit misses the energies by 4.1 meV per spin, where those energies span 36 meV per spin. The spins are U 2.0 μB, by the orders' net moments. Spin–orbit coupling is left out, and the functional describes the f moments of U badly, so what follows may be far from the truth.", "The chief couplings in meV, each with the first atom's number of such neighbours: U–U −6.3 (2 at 4.05 Å), +10.1 (2 at 5.37 Å), +3.2 (4 at 6.73 Å).", "All of one atom's couplings add up to: U +20.3 meV.", "In the model this order is stable against every small turn, so no spiral, canting or other order lies lower.", "In a classical Monte Carlo (UppASD) it orders at 5.6 K, against 79 K in mean field. In two directions or three the order has next to no stiffness against a slow twist, since its couplings are weak there, or cancel. The Monte Carlo's figure then rests on what little holds the order together, and on the shape of the sample that was simulated, so it isn't given as a value. Whether and where the real crystal orders would also depend on quantum fluctuations and on the anisotropy, which is left out. The Curie–Weiss temperature is +79 K for these classical spins.", "Magnons, by UppASD's linear spin-wave theory without anisotropy: their band is 66 meV wide, and some spins twist almost freely, at least in one direction, so no stiffness is given for the long waves.", "The remaining notes are on the crystal's structure and ground state.", "The magnetic order is undecided, since the lowest states are too close to rank with confidence.", "The gap depends on the order: in r²SCAN and on the same k-points, another state, with opposed spins and no net moment, has a gap that is 0.05 eV wider."]}, "run_times": {"this_property": ["r²SCAN single point, 11 runs (spin-polarised): from 25 s to 90 s (both of those: 24 atoms, 40 k-points) on 16 vCPUs (Intel Xeon), summing to 9.3 min.", "r²SCAN single point (12 atoms, 80 k-points, spin-polarised): 53 s on 4 vCPUs (Intel Xeon).", "UppASD, classical Heisenberg Monte Carlo temperature scan with the model's ground state and spin waves (2 spins and 8 couplings per cell, supercells of some thousands of spins): 19 s on 16 vCPUs (Intel Xeon).", "Together these used 2.6 vCPU-hours."]}}